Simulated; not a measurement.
{"material": "amorphous SiO₂/largely crystalline HfO₂ with an oxide layer of 75% Tl and 25% Ti", "family": "dipole layers between amorphous silica and largely crystalline hafnia", "design": {"dopant": "Tl", "codopant": "Ti", "share": 25}, "added_cations_1e14_per_cm2": {"Ti": 1.81, "Tl": 5.44}, "method": "Learned potentials made this structure. NEP89 quenched the two films, and PET-MAD relaxed them, and then, with every mass set to 25 u, melted the middle of the stack at 5000 K, held it at 3200 K for 4.5 ps, cooled it to 1400 K in 9 ps and then to 100 K, and relaxed it. r²SCAN at 500 eV (PAW, Γ point, dipole correction) then relaxed it for up to 12 steps, towards 0.12 eV/Å. Atoms tagged 0 stayed where the potentials put them, and those tagged 2 moved as one body. The undoped stacks' and crystalline oxides' values were calculated beforehand in the DFT code, with the same PAW files. A threshold shift is the vacuum step of a blank, which is the same stack with a layer of HfO₂, less this stack's.", "check_against_measurements": "This method missed its check: for six elements, differences between mean shifts were 0.32 V off, where 0.25 was allowed and predicting no change gives 0.44. That supports a large change's direction, and not its size. The other quantities are unchecked. Measured with Ti alone, in other stacks: about +0.25 V for 1 nm of its oxide (Maeng et al., Applied Physics Letters 96, 082905, 2010). No measured shift was compared for Tl.", "limits": "There is no silicon channel, gate metal or fixed charge, and the layer was put at the interface by hand. The potentials have no explicit long-range electrostatics. PET-MAD's energies favour large dipoles more than r²SCAN's do, so it probably exaggerates differences between layers. The slab's free faces can set its gap. The melt's height is fixed by an assumed volume for each oxide, which the added thickness mostly repeats.", "note": "This is one small glass. Its step scatters from glass to glass by 0.6 to 1.2 V, depending on the layer, so only the mean of many is a prediction. A state's shares are as the DFT code divides it among the atoms, and another division would give other shares.", "zero_of_the_shifts": "The blank only adds HfO₂ to HfO₂, which should shift nothing, yet its vacuum step lies 0.26 ± 0.05 V from that of the stack with no layer, for an unknown cause. So the zero of these shifts is unsure by about that much, and those from the blank were mostly more negative than the measured ones.", "threshold_shift_of_all_cells_V": {"mean": -0.962, "standard_error": 0.072, "cells": 125, "mean_from_the_stack_with_no_layer": -0.69}, "r2SCAN": {"vacuum_step_hafnia_less_silica_eV": -0.724, "slab_gap_eV": 3.14, "highest_filled_state_shares": {"O": 0.58, "Si": 0.0, "Hf": 0.05, "Tl": 0.37, "Ti": 0.0}, "lowest_empty_state_shares": {"O": 0.21, "Si": 0.02, "Hf": 0.03, "Tl": 0.04, "Ti": 0.71}, "threshold_shift_V": -1.275, "largest_force_left_eV_per_angstrom": 0.09, "dopants": {"Ti": {"effective_coordination_number": 4.42, "oxygen_bond_angstrom": 1.852, "share_of_its_oxygens_on_Si": 0.56, "share_of_its_oxygens_on_Hf": 0.44}, "Tl": {"effective_coordination_number": 3.57, "oxygen_bond_angstrom": 2.664, "share_of_its_oxygens_on_Si": 0.25, "share_of_its_oxygens_on_Hf": 0.79}}, "Si_O_Si_bridges": 45, "oxygens_on_one_Si": 6, "O_O_bonds": 0}, "HSE06_on_that_structure": {"vacuum_step_hafnia_less_silica_eV": -0.81, "slab_gap_eV": 4.039}, "structure_from_the_learned_potentials": {"cell_angstrom": [10.5, 10.5, 29.0], "elements": "O O O O Si O O Si O O O Si O O Si O O Si O O O O O O O O O O Si O Si O Si O O Si O Si O O O O Si O Si O O Si O O Si Si Si O O Si O O O O O Si Si O Si Si O Si Si Si O O O O O O O O O O O Hf Hf O Hf Hf O O O O O O O O O O O O O Hf O Hf O Hf O O O Hf O O O O Hf O O O O O Hf O Hf O Hf Hf Hf Hf Hf Hf Hf Hf O O O Hf Hf O O Hf O O O Hf O Hf O Tl Ti Tl O Ti Tl Tl O O O Tl O Tl O", "tags": "101111010100111100110011010010011000100010010101010101110000000101001001112111112221212111222121222222121211122211112212112111112122122222221112111111111111111", "positions_angstrom": [[0.957, 1.718, 9.949], [8.316, 8.392, 5.363], [5.323, 3.594, 12.033], [2.692, 8.454, 11.264], [1.546, 2.241, 11.365], [8.762, 4.638, 12.168], [6.318, 6.711, 5.184], [4.487, 2.423, 11.292], [1.421, 1.264, 5.438], [6.911, 0.337, 10.284], [6.534, 1.057, 5.863], [5.37, 5.598, 5.876], [4.514, 1.232, 12.372], [4.376, 10.092, 10.274], [9.315, 8.495, 11.031], [0.4, 3.328, 11.839], [9.181, 1.003, 5.504], [1.27, 0.757, 8.735], [6.961, 0.311, 12.999], [9.139, 9.976, 11.697], [0.269, 9.429, 5.639], [5.67, 9.144, 5.671], [8.692, 7.385, 12.091], [4.443, 5.385, 9.636], [2.613, 5.385, 7.479], [6.686, 5.764, 11.139], [7.86, 4.992, 8.04], [8.038, 2.604, 7.221], [5.125, 6.124, 10.93], [3.978, 0.631, 5.639], [2.709, 4.539, 6.095], [9.098, 6.1, 10.018], [4.276, 8.826, 11.245], [3.137, 3.019, 6.392], [5.168, 0.045, 7.936], [8.206, 8.943, 8.263], [1.452, 9.732, 9.256], [0.126, 0.5, 6.022], [1.202, 4.577, 5.502], [2.591, 0.856, 7.808], [2.957, 2.926, 11.007], [9.595, 8.329, 7.684], [6.825, 8.054, 5.945], [5.172, 7.695, 10.542], [2.78, 1.459, 6.307], [5.068, 2.038, 9.812], [8.992, 4.563, 5.701], [8.24, 5.98, 11.402], [10.44, 6.802, 5.71], [8.526, 1.994, 11.7], [10.389, 5.257, 6.183], [1.794, 8.309, 9.902], [3.793, 6.082, 8.32], [0.321, 8.0, 10.625], [9.315, 3.586, 9.76], [7.833, 0.512, 11.653], [3.939, 5.173, 5.207], [8.042, 10.459, 7.697], [7.034, 8.044, 7.574], [0.086, 0.824, 7.634], [4.993, 6.322, 7.276], [9.786, 8.22, 6.069], [7.77, 4.099, 6.69], [8.26, 8.639, 9.813], [9.235, 4.966, 8.91], [5.458, 0.493, 9.498], [6.305, 4.276, 6.032], [5.329, 0.082, 6.313], [9.338, 3.328, 11.358], [7.97, 1.132, 6.586], [10.423, 5.112, 7.818], [2.733, 7.332, 8.952], [1.609, 1.156, 12.531], [4.601, 1.815, 18.096], [5.783, 7.124, 23.762], [1.884, 3.012, 19.148], [4.225, 3.7, 20.197], [7.232, 10.136, 19.548], [4.57, 7.124, 20.042], [0.582, 0.4, 15.085], [8.546, 1.872, 22.0], [1.826, 8.869, 23.388], [4.412, 0.121, 22.289], [0.584, 8.906, 18.478], [9.659, 3.622, 22.289], [0.31, 5.589, 19.622], [5.824, 5.367, 21.806], [4.243, 5.988, 12.289], [2.859, 2.274, 16.283], [0.652, 3.279, 15.221], [8.225, 7.118, 23.814], [2.973, 0.12, 23.813], [3.296, 5.371, 22.0], [4.352, 10.491, 20.2], [0.532, 7.122, 23.76], [1.909, 0.502, 19.722], [5.783, 3.62, 23.764], [0.575, 8.868, 21.803], [2.973, 3.62, 23.816], [1.825, 5.37, 23.388], [8.224, 0.12, 23.812], [7.078, 8.869, 23.389], [5.351, 4.903, 17.927], [1.826, 1.868, 23.388], [2.36, 10.152, 17.199], [0.574, 5.371, 21.802], [2.066, 6.46, 19.342], [2.463, 9.225, 18.987], [9.677, 0.193, 20.126], [3.296, 1.871, 22.0], [8.548, 8.869, 21.999], [8.545, 5.371, 21.998], [0.29, 10.402, 16.95], [4.475, 9.17, 17.99], [9.64, 7.125, 20.073], [5.441, 1.992, 15.7], [8.224, 3.622, 23.816], [5.824, 1.862, 21.806], [0.257, 1.849, 19.732], [0.573, 1.861, 21.804], [3.816, 5.402, 19.16], [7.22, 7.756, 18.794], [7.076, 1.868, 23.39], [8.896, 8.971, 19.132], [4.259, 0.422, 16.51], [1.249, 3.521, 17.11], [3.51, 1.849, 19.704], [4.577, 3.608, 16.558], [4.41, 3.621, 22.292], [5.725, 8.868, 19.583], [2.973, 7.12, 23.814], [5.824, 8.868, 21.806], [5.065, 4.754, 14.98], [9.662, 0.121, 22.287], [7.076, 5.37, 23.39], [3.296, 8.87, 21.999], [0.533, 3.622, 23.758], [4.411, 7.122, 22.289], [5.783, 0.121, 23.762], [0.532, 0.12, 23.76], [5.66, 9.918, 15.389], [1.923, 1.828, 14.454], [0.072, 1.746, 17.684], [9.662, 7.121, 22.287], [9.919, 3.65, 20.183], [7.397, 5.329, 19.359], [4.374, 4.47, 13.346], [7.807, 1.238, 15.436], [2.926, 4.68, 17.337], [5.145, 0.042, 13.658], [7.156, 1.969, 19.472], [6.261, 7.536, 16.171], [4.711, 9.015, 12.784], [2.868, 3.585, 13.682], [8.976, 9.635, 17.246], [0.749, 5.24, 13.811], [0.062, 4.947, 17.782], [1.464, 9.035, 13.541], [3.41, 0.347, 14.616]]}, "structure_after_r2SCAN": {"cell_angstrom": [10.5, 10.5, 29.0], "elements": "O O O O Si O O Si O O O Si O O Si O O Si O O O O O O O O O O Si O Si O Si O O Si O Si O O O O Si O Si O O Si O O Si Si Si O O Si O O O O O Si Si O Si Si O Si Si Si O O O O O O O O O O O Hf Hf O Hf Hf O O O O O O O O O O O O O Hf O Hf O Hf O O O Hf O O O O Hf O O O O O Hf O Hf O Hf Hf Hf Hf Hf Hf Hf Hf O O O Hf Hf O O Hf O O O Hf O Hf O Tl Ti Tl O Ti Tl Tl O O O Tl O Tl O", "tags": "101111010100111100110011010010011000100010010101010101110000000101001001112111112221212111222121222222121211122211112212112111112122122222221112111111111111111", "positions_angstrom": [[1.0, 1.646, 10.016], [8.316, 8.392, 5.363], [5.367, 3.755, 11.937], [2.712, 8.521, 11.234], [1.615, 2.271, 11.391], [8.786, 4.666, 12.145], [6.318, 6.711, 5.184], [4.564, 2.528, 11.252], [1.421, 1.264, 5.438], [6.95, 0.362, 10.244], [6.534, 1.057, 5.863], [5.37, 5.598, 5.876], [4.688, 1.374, 12.364], [4.373, 10.209, 10.298], [9.367, 8.518, 11.002], [0.445, 3.355, 11.818], [9.181, 1.003, 5.504], [1.27, 0.757, 8.735], [7.067, 0.283, 12.948], [9.224, 10.027, 11.604], [0.269, 9.429, 5.639], [5.67, 9.144, 5.671], [8.756, 7.424, 12.084], [4.48, 5.459, 9.65], [2.613, 5.385, 7.479], [6.728, 5.88, 11.131], [7.86, 4.992, 8.04], [8.038, 2.604, 7.221], [5.173, 6.25, 10.908], [3.978, 0.631, 5.639], [2.709, 4.539, 6.095], [9.121, 6.113, 10.002], [4.284, 8.926, 11.254], [3.137, 3.019, 6.392], [5.168, 0.045, 7.936], [8.206, 8.943, 8.263], [1.44, 9.711, 9.194], [0.126, 0.5, 6.022], [1.202, 4.577, 5.502], [2.591, 0.856, 7.808], [3.01, 2.942, 10.947], [9.595, 8.329, 7.684], [6.825, 8.054, 5.945], [5.207, 7.825, 10.527], [2.78, 1.459, 6.307], [5.147, 2.111, 9.772], [8.992, 4.563, 5.701], [8.285, 6.025, 11.396], [10.44, 6.802, 5.71], [8.559, 2.026, 11.688], [10.389, 5.257, 6.183], [1.818, 8.319, 9.881], [3.793, 6.082, 8.32], [0.354, 7.986, 10.592], [9.345, 3.59, 9.748], [7.897, 0.534, 11.595], [3.939, 5.173, 5.207], [8.042, 10.459, 7.697], [7.034, 8.044, 7.574], [0.086, 0.824, 7.634], [4.993, 6.322, 7.276], [9.786, 8.22, 6.069], [7.77, 4.099, 6.69], [8.274, 8.63, 9.81], [9.235, 4.966, 8.91], [5.482, 0.548, 9.488], [6.305, 4.276, 6.032], [5.329, 0.082, 6.313], [9.381, 3.355, 11.348], [7.97, 1.132, 6.586], [10.423, 5.112, 7.818], [2.755, 7.337, 8.938], [1.761, 1.314, 12.658], [4.892, 2.206, 18.182], [6.204, 7.534, 23.901], [2.282, 3.419, 19.27], [4.65, 4.12, 20.315], [7.651, 10.505, 19.832], [4.996, 7.518, 20.157], [0.871, 0.698, 15.234], [8.967, 2.283, 22.139], [2.247, 9.28, 23.527], [4.833, 0.531, 22.428], [0.998, 9.303, 18.627], [10.081, 4.033, 22.428], [0.722, 5.966, 19.752], [6.245, 5.777, 21.945], [4.299, 6.159, 12.272], [3.239, 2.668, 16.278], [0.967, 3.602, 15.352], [8.646, 7.529, 23.954], [3.394, 0.53, 23.952], [3.718, 5.781, 22.14], [4.761, 10.909, 20.325], [0.954, 7.532, 23.899], [2.315, 0.922, 19.867], [6.204, 4.03, 23.903], [0.996, 9.279, 21.942], [3.395, 4.03, 23.955], [2.246, 5.78, 23.527], [8.646, 0.53, 23.952], [7.499, 9.279, 23.529], [5.762, 5.298, 17.957], [2.247, 2.278, 23.528], [2.723, 10.594, 17.318], [0.995, 5.781, 21.941], [2.488, 6.78, 19.474], [2.88, 9.686, 19.084], [10.094, 0.607, 20.252], [3.718, 2.282, 22.139], [8.969, 9.28, 22.138], [8.966, 5.781, 22.137], [0.638, 10.793, 17.12], [4.884, 9.617, 18.097], [10.043, 7.506, 20.199], [5.879, 2.309, 15.883], [8.645, 4.032, 23.955], [6.245, 2.272, 21.946], [0.664, 2.26, 19.875], [0.994, 2.272, 21.943], [4.256, 5.792, 19.241], [7.608, 8.187, 18.878], [7.497, 2.279, 23.53], [9.292, 9.361, 19.31], [4.625, 0.787, 16.574], [1.635, 3.904, 17.226], [3.914, 2.272, 19.841], [4.963, 3.96, 16.643], [4.832, 4.032, 22.432], [6.113, 9.274, 19.721], [3.395, 7.53, 23.953], [6.246, 9.278, 21.945], [5.243, 4.941, 14.922], [10.083, 0.531, 22.426], [7.498, 5.78, 23.53], [3.718, 9.28, 22.138], [0.954, 4.032, 23.897], [4.833, 7.532, 22.429], [6.205, 0.532, 23.901], [0.954, 0.531, 23.899], [5.902, 10.195, 15.381], [2.178, 2.129, 14.556], [0.473, 2.148, 17.825], [10.083, 7.531, 22.426], [10.316, 4.059, 20.32], [7.765, 5.74, 19.582], [4.508, 4.649, 13.308], [8.082, 1.446, 15.258], [3.327, 5.036, 17.45], [5.266, 0.147, 13.652], [7.559, 2.31, 19.572], [6.883, 7.985, 16.374], [4.676, 9.14, 12.806], [2.968, 3.812, 13.564], [9.329, 10.037, 17.432], [0.838, 5.402, 13.728], [0.468, 5.331, 17.904], [1.636, 9.356, 13.61], [3.686, 0.661, 14.703]]}, "run_times": ["melt and quench of 2 cells with the learned potential PET-MAD, 64 runs (159 atoms): 1,997 to 5,311 s each on 4 vCPUs (AMD EPYC, Intel Xeon).", "r²SCAN relaxation, 125 runs (159 atoms): 112 to 1,273 s each on 16 vCPUs (AMD EPYC, Intel Xeon).", "HSE06 single point, 4 runs (159 atoms): 459 to 720 s each on 16 vCPUs (AMD EPYC)."]}